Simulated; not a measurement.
{"formula": "BaLaAuO3", "space_group": "Cmcm", "property": "electric field gradients and quadrupole couplings", "method": {"name": "r²SCAN", "program": "dft", "known_error": "These runs use's own PAW data, which differ from the ground state's."}, "notes": ["The gradients are for atoms at rest. Vzz is the tensor's principal value of largest size. A coupling is the size of eQVzz/h, for the isotope's tabulated quadrupole moment Q (Stone, IAEA, INDC(NDS)-0833, 2021). A site's number counts its element's sites in the structure's order.", "Spin–orbit coupling is left out, which can move the gradients at and beside Au. In our tests it moved some heavy elements' by next to nothing, and Bi's in Bi₂Se₃ by over half.", "The remaining notes are on the crystal's structure and ground state.", "In our tests on compounds of Rh, Ir, Pd, Pt or Au with oxygen or a halogen, the gap in r²SCAN was typically 30 to 50% narrower than HSE06's, which may itself be too wide.", "With spin–orbit coupling a gap in r²SCAN is usually too narrow, so it needn't be nearer the real one than the gap without."], "structure": {"cell": {"a": 3.993, "b": 13.954, "c": 8.786}, "sites": [["Ba", "4c", 0, 0.3153, 0.25], ["La", "4a", 0, 0, 0], ["Au", "4c", 0, 0.6142, 0.25], ["O", "4c", 0, 0.929, 0.25], ["O", "8f", 0, 0.3895, 0.5227]], "relaxed_in": "r²SCAN", "starting_structure": "a calculated one from the Open Quantum Materials Database"}, "values": {"sites": {"Ba": {"Vzz_1e21_V_per_m2": -4.04, "asymmetry": 0.17, "isotope": "137Ba", "quadrupole_coupling_size_MHz": 23.1, "highest_NQR_line_MHz": 11.6}, "La": {"Vzz_1e21_V_per_m2": 22.2, "asymmetry": 0.55, "isotope": "139La", "quadrupole_coupling_size_MHz": 111, "highest_NQR_line_MHz": 22.9}, "Au": {"Vzz_1e21_V_per_m2": -55.3, "asymmetry": 0.14, "Vzz_axis": "along c (towards a neighbouring O)", "isotope": "197Au", "quadrupole_coupling_size_MHz": 732, "highest_NQR_line_MHz": 367}, "O1": {"Vzz_1e21_V_per_m2": -1.78, "asymmetry": 0.71, "isotope": "17O", "quadrupole_coupling_size_MHz": 1.1, "highest_NQR_line_MHz": 0.306}, "O2": {"Vzz_1e21_V_per_m2": 10.3, "asymmetry": 0.06, "isotope": "17O", "quadrupole_coupling_size_MHz": 6.36, "highest_NQR_line_MHz": 1.91}}}, "ground_state": {"method": "r²SCAN", "program": "dft", "energy_above_hull_meV_per_atom": 70, "magnetic_order": "none"}, "notes_on_the_results": {"notes": ["By Löwdin's projections in the DFT code, Au's d orbitals hold 9.44 electrons, and dxy + dx²−y² − (dxz + dyz)/2 − dz² is +0.40, with z along the axis of Vzz. These counts move charge from anions to cations, so they compare only between sites with like neighbours, and to about 0.03 electron. A positive imbalance makes Vzz more positive, but uneven p orbitals, which aren't counted, often outweigh it.", "The gradient at Au is less sure than the known error says. Those of linear gold(I) were 11 to 38% too small, and those of square-planar gold(III) up to 1.9 mm/s off, most of all where the measured one is near zero."]}, "run_times": {"this_property": ["r²SCAN single point with electric field gradients (12 atoms, 192 k-points): 15 s on 4 vCPUs (Intel Xeon).", "r²SCAN single point (12 atoms, 192 k-points): 19 s on 4 vCPUs (AMD EPYC).", "Together these used 2.3 vCPU-minutes."]}}